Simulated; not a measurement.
{"formula": "Na2SeI6", "space_group": "R-3", "property": "refractive index and optical absorption", "method": {"name": "r²SCAN+rVV10 by independent particles, moved to HSE06's gap, without excitons, local fields, phonons or spin–orbit coupling", "program": "dft", "known_error": "In our tests on 54 crystals with direct gaps over 1.2 eV, it missed the refractive index measured below the gap by 3% on average, while Abbe numbers were about a quarter too high, and absorption near the edge was often only half the measured."}, "notes": ["Local fields would lower the index and the absorption most for light polarised perpendicular to its layers. In our tests on four layered semiconductors, that index less the one within the layers was 0.2 to 0.6 too high, so a large birefringence may be half the real one, and a small one many times too small or of the wrong sign.", "The onsets share the error of HSE06's gap. In our tests on 150 semiconductors to which it gave 1 to 4 eV, HSE06 missed the measured gap by 0.3 eV on average, and was up to about 1 eV too narrow in ionic ones.", "Coordinates of k are in the reciprocal axes of the conventional cell.", "The remaining notes are on the crystal's structure and ground state.", "The gap of a halide in r²SCAN+rVV10 is typically 25 to 35% too narrow, by our tests.", "With spin–orbit coupling a gap in r²SCAN+rVV10 is usually too narrow, so it needn't be nearer the real one than the gap without."], "caution": "Some of these results are doubtful; see the notes after them.", "values": {"refractive_index_at_long_wavelengths": 2.77, "electronic_permittivity": 7.66, "refractive_index_at_589_nm": 3.59, "refractive_index_at_589_nm_by_polarisation": {"across c": 3.49, "along c": 3.78}, "birefringence_at_long_wavelengths": 0.122, "birefringence_at_589_nm": 0.294, "abbe_number": null, "onset_of_direct_absorption_at_1_per_μm_eV": 2.4, "onset_above_band_gap_eV": 0.08, "onset_of_direct_absorption_at_10_per_μm_eV": 2.44, "direct_absorption_at_589_nm_per_μm": 0, "efficiency_of_an_ideal_solar_cell_0.5_μm_thick_by_direct_absorption_percent": 14.0}, "structure": {"cell": {"a": 7.593, "c": 19.525}, "sites": [["Na", "6c", 0, 0, 0.3184], ["Se", "3a", 0, 0, 0], ["I", "18f", 0.0316, 0.3157, 0.0861]], "relaxed_in": "r²SCAN+rVV10", "starting_structure": "a calculated one, made by putting other elements into a structure from the Materials Project or the Crystallography Open Database and relaxing it with the learned potential PET-OMat"}, "ground_state": {"method": "r²SCAN+rVV10", "program": "dft", "energy_above_hull_meV_per_atom": 40, "magnetic_order": "none"}, "notes_on_the_results": {"notes": ["Every transition is moved up by 0.51 eV, which makes the least direct gap 2.40 eV, as in HSE06. The band gap in HSE06 is 2.32 eV, and without phonons nothing is absorbed between the two.", "The transition across r²SCAN+rVV10's least direct gap, at a point near k = (0.22, 0.12, 0.33), is allowed: its Kane energy 2|p|²/m is 1.19 eV, as a mean over polarisations (0.34 across c and 2.9 along c). That is summed over the 2 transitions within about 0.03 eV of the lowest.", "Up to 9 eV, the mean ε₂, smoothed by 0.1 eV, has a peak of 24 at 2.9 eV.", "The mean index rises by 1.6733 from 656 to 486 nm, for an Abbe number of 1.6, which doesn't count, since the crystal absorbs at or near those wavelengths.", "Sunlight (AM1.5G) offers 8.6 mA/cm² above the band gap of 2.32 eV, of which a film 500 nm thick on a mirror, with no reflection at its front, absorbs 7.5 by direct transitions. With only the radiative loss of a perfect absorber with that gap, a film's efficiency would be 14.0%.", "Spin–orbit coupling, which is left out, narrows the least direct gap by 0.30 eV, and may move the onsets by as much. The absorption at 589 nm could then be much stronger."]}, "run_times": {"this_property": ["HSE06 single point with band energies (9 atoms, 3×3×3 k-mesh, bands at 6 k-points): 25 s on 16 vCPUs (Intel Xeon).", "r²SCAN+rVV10 single point with independent-particle optics (9 atoms, 4×4×4 k-mesh, 124 bands, k·p interpolation between the k-points): 72 s on 4 vCPUs (Intel Xeon).", "r²SCAN+rVV10 single point with independent-particle optics (9 atoms, 4×4×4 k-mesh, 1 k-point for the optics, 19 empty bands): 38 s on 4 vCPUs (Intel Xeon).", "Together these used 14 vCPU-minutes."]}}